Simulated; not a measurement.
{"formula": "AuTe2F", "space_group": "Cm", "property": "plasma frequency and Fermi velocity", "method": {"name": "r²SCAN+rVV10", "program": "The DFT code and BoltzTraP2 26.3.1", "known_error": "In our tests on 28 metals, its plasma frequencies missed the measured ones by 13% in the median and were mostly too high, most of all in the magnets Fe and FeSn, at 1.7 and 2.6 times the measured."}, "notes": ["BoltzTraP2 interpolated the bands from 1707 irreducible k-points. The sums over the Fermi surface are at 300 K, without spin–orbit coupling. The plasma frequency is Drude's, unscreened. All electrons are taken to have one mean free path λ, which isn't calculated. Correlations that make electrons heavier are left out."], "caution": "Some of these results are doubtful; see the notes after them.", "values": {"plasma_frequency_eV": 0.96, "rms_fermi_velocity_1e5_m_per_s": 5.17, "resistivity_times_mean_free_path_1e-16_ohm_m2": 280, "lowest_plasma_frequency_eV": 0.63, "highest_plasma_frequency_eV": 1.17, "resistivity_times_mean_free_path_along_best_axis_1e-16_ohm_m2": 205, "resistivity_times_mean_free_path_along_worst_axis_1e-16_ohm_m2": 544}, "structure": {"cell": {"a": 10.976, "b": 3.994, "c": 4.589, "beta": 103.56}, "sites": [["Au", "2a", 0, 0, 0], ["Te", "2a", 0.3876, 0, 0.6532], ["Te", "2a", 0.6019, 0, 0.3617], ["F", "2a", 0.2529, 0, 0.9083]], "relaxed_in": "r²SCAN+rVV10", "starting_structure": "a calculated one from the Open Quantum Materials Database"}, "ground_state": {"method": "r²SCAN+rVV10", "program": "dft", "energy_above_hull_meV_per_atom": 85, "magnetic_order": "none"}, "notes_on_the_results": {"notes": ["The plasma frequency is 1.17 eV along b, 1.00 at 15° from the normal to the bc plane and 0.63 at 15° from c, with a root mean square of 0.96. On their own k-mesh, these sums have 0.033 states per eV and atom at the Fermi level.", "The resistivity times λ is 205 × 10⁻¹⁶ Ω m² along b, 249 at 15° from the normal to the bc plane and 544 at 15° from c, with a harmonic mean of 280.", "In this method it has few carriers, whose number rests on a slight overlap of the bands, so these figures are only rough.", "The remaining notes are on the crystal's structure and ground state.", "The ground state's bands, in r²SCAN+rVV10, touch or overlap only slightly, and that functional can close a real gap."]}, "run_times": {"this_property": ["r²SCAN+rVV10 single point with band energies (4 atoms, 480 k-points, bands at 216 k-points): 25 s on 4 vCPUs (AMD EPYC).", "r²SCAN+rVV10 single point with band energies, 4 runs (4 atoms, 480 k-points): from 12 s (bands at 600 k-points) to 17 s (bands at 1,707 k-points) on 16 vCPUs (AMD EPYC), summing to 53 s.", "BoltzTraP2, band interpolation and Boltzmann transport, 3 runs (4 atoms, 2 bands): from 3 s (216 irreducible k-points) to 13 s (1,707 irreducible k-points) on 4 vCPUs (AMD EPYC), summing to 19 s.", "Together these used 17 vCPU-minutes."]}}